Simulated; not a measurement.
{"formula": "Na2LaInCl6", "space_group": "R3", "property": "relaxed structure and formation energy", "method": {"name": "r²SCAN+rVV10", "program": "dft"}, "notes": ["A learned potential took the relaxation's first steps, and DFT finished it. No distortion of lower symmetry was looked for, except any that an order of spins or orbitals brings, so the crystal may be unstable against one.", "The hull is built from a list of measured and predicted phases of these elements, in the same method. Most of those were relaxed by a learned potential and then loosely by DFT, which in a few left the potential's cell as it was.", "A label such as Na1 counts that element's sites, in the structure's order.", "The formation energy is relative to bcc Na, double hcp La, fcc In and Cl₂ molecules.", "Our list of phases has no other structure of this formula, so none was compared.", "The gap of a halide in r²SCAN+rVV10 is typically 25 to 35% too narrow, by our tests."], "structure": {"cell": {"a": 7.226, "c": 18.887}, "sites": [["Na", "3a", 0, 0, 0], ["Na", "3a", 0, 0, 0.4878], ["La", "3a", 0, 0, 0.6903], ["In", "3a", 0, 0, 0.2121], ["Cl", "9b", 0.0151, 0.3567, 0.7543], ["Cl", "9b", 0.019, 0.5998, 0.2565]], "relaxed_in": "r²SCAN+rVV10", "before_relaxation": {"source": "a calculated one from the Alexandria database", "space_group": "R3", "cell": {"a": 7.35, "c": 19.801}, "sites": [["Na", "3a", 0, 0, 0], ["Na", "3a", 0, 0, 0.4894], ["La", "3a", 0, 0, 0.6888], ["In", "3a", 0, 0, 0.2045], ["Cl", "9b", 0.013, 0.3445, 0.7543], ["Cl", "9b", 0.0254, 0.6168, 0.2612]]}}, "values": {"formation_energy_eV_per_atom": -2.135, "energy_above_hull_meV_per_atom": 74, "cohesive_energy_eV_per_atom": 3.84, "band_gap_eV": 3.52, "gap_is_direct": true, "least_direct_gap_eV": 3.52, "density_g_per_cm3": 2.99, "volume_Å3_per_atom": 28.47, "magnetic_order": "none", "dimensions_of_bonding": 3, "is_polar": true, "nearest_neighbours_Å": {"Na–Cl": 2.72, "La–Cl": 2.8, "In–Cl": 3.08}, "neighbours": {"Na1": "6 Cl (3 at 2.72 and 3 at 2.81 Å) [NaCl₆ octahedron, angles 82 to 96°]", "Na2": "6 Cl (3 at 2.75 and 3 at 2.83 Å) [NaCl₆ octahedron, angles 79 to 101°]", "La": "6 Cl (3 at 2.80 and 3 at 2.81 Å) [LaCl₆ octahedron, angles 79 to 103°]", "In": "6 Cl (3 at 3.08 and 3 at 3.27 Å) [InCl₆ octahedron, angles 74 to 113°]", "Cl1": "2 Na at 2.75 and 2.81 Å, 1 La at 2.80 Å and 1 In at 3.27 Å", "Cl2": "2 Na at 2.72 and 2.83 Å, 1 La at 2.81 Å and 1 In at 3.08 Å"}, "shortest_distances_of_other_pairs_Å": {"Na–La": 3.82}, "lowest_mixture_of_other_formulas": [{"formula": "LaCl3", "space_group": "P6_3/m", "share_of_atoms": 0.4, "formation_energy_eV_per_atom": -2.871, "structure_is_from": "the Materials Project"}, {"formula": "NaCl", "space_group": "Fm-3m", "share_of_atoms": 0.4, "formation_energy_eV_per_atom": -2.147, "structure_is_from": "the Materials Project"}, {"formula": "In7Cl9", "space_group": "Pa-3", "share_of_atoms": 0.178, "formation_energy_eV_per_atom": -1.137, "structure_is_from": "the Materials Project"}, {"formula": "In", "share_of_atoms": 0.022}], "energy_above_that_mixture_meV_per_atom": 74}, "notes_on_the_results": {"notes": ["Through its 6 Cl, Na1 shares a face with 1 In, edges with 3 La, and corners with 6 Na (Na–Cl–Na 133 to 151°) and 3 In. Through its 6 Cl, Na2 shares a face with 1 La, edges with 3 In, and corners with 6 Na (Na–Cl–Na 133 to 151°) and 3 La. Through its 6 Cl, La shares a face with 1 Na, edges with 3 Na, and corners with 3 Na and 6 In. Through its 6 Cl, In shares a face with 1 Na, edges with 3 Na, and corners with 3 Na and 6 La.", "No moments survive from a start with parallel spins.", "The band gap is direct, at the zone-boundary point k = (0, 0, 1.5). Here k is in the reciprocal axes of the conventional cell."], "on_the_method": {"known_error": "On compounds with a large volume per atom in our tests, it missed measured formation enthalpies by 0.06 eV per atom and volumes by 1.7% on average. Its competing phases and elements may have used any of our builds. Put on one zero, their energies agreed within 0.13 meV per atom in nine of ten, but about one magnetic run in fifty ended in another state."}}, "run_times": {"relaxation_and_ground_state": ["The learned potential PET-MAD, first guess at the structure, which DFT may not use (10 atoms): 12 s on 4 vCPUs (Intel Xeon).", "r²SCAN+rVV10 single point (10 atoms, 50 k-points, spin-polarised): 18 s on 4 vCPUs (Intel Xeon).", "r²SCAN+rVV10 relaxation, 2 runs (10 atoms): 8 s (5×5×5 k-mesh, 2 steps) and 12 s (50 k-points, 8 steps) on 16 vCPUs (Intel Xeon).", "r²SCAN+rVV10 single point with band energies (10 atoms, 50 k-points, bands at 42 k-points): 10 s on 16 vCPUs (Intel Xeon).", "r²SCAN+rVV10 single point with band energies (10 atoms, 50 k-points, bands at 10 k-points): 12 s on 4 vCPUs (Intel Xeon).", "Together these used 11 vCPU-minutes."]}}